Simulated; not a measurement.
{"formula": "LiAc4PtO8", "space_group": "Cmmm", "property": "electric field gradients and quadrupole couplings", "method": {"name": "r²SCAN", "program": "dft", "known_error": "In our tests on 74 crystals, none a known magnet or with a U, 83 quadrupole couplings lay typically 10% from the measured ones, but small ones can be far off, and in four salts with nearly degenerate d orbitals Fe's Mössbauer splittings were mostly 1.6 to 3 times too large."}, "notes": ["The gradients are for atoms at rest. Vzz is the tensor's principal value of largest size. A coupling is the size of eQVzz/h, for the isotope's tabulated quadrupole moment Q (Stone, IAEA, INDC(NDS)-0833, 2021). A site's number counts its element's sites in the structure's order.", "Spin–orbit coupling is left out, which can move the gradients at and beside Pt. In our tests it moved some heavy elements' by next to nothing, and Bi's in Bi₂Se₃ by over half.", "We haven't compared a gradient at Ac1 and Ac2 with measurement, so the known error doesn't cover it.", "The gradients are those of the magnetic state, whose order, uneven filling of the orbitals or slight distortion can give a site a gradient or an asymmetry that the structure's symmetry forbids. Where it makes a site's atoms differ, the largest is given. An NQR line leaves out the hyperfine field of that order, which would split it.", "The remaining notes are on the crystal's structure and ground state.", "With spin–orbit coupling a gap in r²SCAN is usually too narrow, so it needn't be nearer the real one than the gap without.", "The magnetic orders were compared without spin–orbit coupling, which is strong on Pt, and can change which is lowest.", "r²SCAN can choose the wrong magnetic order, or give one to a crystal that really has none."], "caution": "The crystal's structure or ground state is in some doubt; see the notes after the results.", "structure": {"cell": {"a": 5.857, "b": 13.137, "c": 5.861}, "sites": [["Li", "2a", 0, 0, 0], ["Pt", "2c", 0.5, 0, 0.5], ["Ac", "4i", 0, 0.3524, 0], ["Ac", "4j", 0, 0.1488, 0.5], ["O", "8m", 0.25, 0.25, 0.2482], ["O", "8o", 0.2578, 0, 0.2583]], "relaxed_in": "r²SCAN", "starting_structure": "a guess, made by putting other elements into another crystal's structure, and relaxing or resizing it with learned potentials"}, "values": {"sites": {"Li": {"Vzz_1e21_V_per_m2": 0.35, "asymmetry": 0.03, "Vzz_axis": "along b", "isotope": "7Li", "quadrupole_coupling_size_MHz": 0.341, "highest_NQR_line_MHz": 0.17}, "Pt": {"Vzz_1e21_V_per_m2": null}, "Ac1": {"Vzz_1e21_V_per_m2": -4.56, "asymmetry": 0.72}, "Ac2": {"Vzz_1e21_V_per_m2": -4.67, "asymmetry": 0.41}, "O1": {"Vzz_1e21_V_per_m2": 0.94, "asymmetry": 0.14, "isotope": "17O", "quadrupole_coupling_size_MHz": 0.584, "highest_NQR_line_MHz": 0.175}, "O2": {"Vzz_1e21_V_per_m2": 9.71, "asymmetry": 0.41, "isotope": "17O", "quadrupole_coupling_size_MHz": 6.01, "highest_NQR_line_MHz": 1.75}}}, "ground_state": {"method": "r²SCAN", "program": "dft", "energy_above_hull_meV_per_atom": 0, "magnetic_order": "antiferromagnetic"}, "notes_on_the_results": {"notes": ["In 10²¹ V/m², Vzz comes out as −19.2 (asymmetry 0.03) at Pt. That isn't given as a value, since it's what is left of large parts that cancel, on which our codes have disagreed.", "The remaining notes are on the crystal's structure and ground state.", "The ground state's band edges weren't searched for again with spin–orbit coupling, so its gap with that may be too wide.", "Without a U, the gap in r²SCAN of a compound with moments on an open d shell can be several times too narrow."]}, "run_times": {"this_property": ["r²SCAN single point with electric field gradients (28 atoms, 150 k-points, spin-polarised): 69 s on 16 vCPUs (AMD EPYC)."]}}